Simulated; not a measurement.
{"formula": "Sr2ZnRhO5", "space_group": "Cmc2_1", "property": "band gap", "method": {"name": "HSE06, without phonons or spin–orbit coupling", "program": "dft", "known_error": "In our one test on a magnet of a 4d or 5d metal HSE06's gap was about 2 eV wider than the measured one, and in 44 magnetic insulators of 3d metals it missed by 0.7 eV on average."}, "notes": ["The least direct gap is taken within one spin.", "HSE06's band edges were sought on its k-mesh, at points where the ground state's bands lie at or near their edges, and where its own levels pointed to a narrower gap. So a place that symmetry doesn't fix is usually taken from those bands, and is only rough.", "An atomic sphere holds only a third to three quarters of a 4d or 5d ion's spin.", "Coordinates of k are in the reciprocal axes of the conventional cell.", "The remaining notes are on the crystal's structure and ground state.", "r²SCAN can choose the wrong magnetic order, or give one to a crystal that really has none."], "caution": "Some of these results are doubtful; see the notes after them.", "values": {"band_gap_eV": 1.46, "gap_type": "indirect", "valence_top_at": "zone-boundary point k = (0, 1, 0)", "conduction_bottom_at": "near k = (0.24, 0.88, 0.45)", "least_direct_gap_eV": 1.56, "least_direct_gap_at": "zone-boundary point k = (0, 1, 0)", "sizes_of_the_largest_moments_within_atomic_spheres_μB": {"Rh": 0.55, "O": 0.14}}, "structure": {"cell": {"a": 3.284, "b": 14.169, "c": 10.078}, "sites": [["Sr", "4a", 0, 0.1096, 0], ["Sr", "4a", 0, 0.1296, 0.3883], ["Zn", "4a", 0, 0.4575, 0.2273], ["Rh", "4a", 0, 0.2156, 0.6728], ["O", "4a", 0, 0.0712, 0.6399], ["O", "4a", 0, 0.2804, 0.0493], ["O", "4a", 0, 0.2997, 0.2965], ["O", "4a", 0, 0.3548, 0.6886], ["O", "4a", 0, 0.499, 0.4036]], "relaxed_in": "r²SCAN", "starting_structure": "a calculated one from the Alexandria database"}, "ground_state": {"method": "r²SCAN", "program": "dft", "energy_above_hull_meV_per_atom": 57, "band_gap_eV": 0.16, "magnetic_order": "ferromagnetic", "kind_of_order_is_decided_in_this_method": false}, "notes_on_the_results": {"notes": ["Both edges belong to the minority spin.", "HSE06 can hold up moments and open a false gap in a compound of a 4d or 5d metal that is really a metal, as many ruthenates and molybdates are.", "The remaining notes are on the crystal's structure and ground state.", "The magnetic order is undecided, since the lowest states are too close to rank with confidence.", "The gap depends on the order: in r²SCAN and on the same k-points, another state, with opposed spins and no net moment, has a gap that is 0.06 eV wider.", "A distortion to a lower symmetry strains the crystal by up to 0.5% and shifts atoms by up to 0.03 Å, which is averaged out in the structure that is given.", "The ground state leaves out spin–orbit coupling, which is strong on Rh, and can change or remove the moments, and with them the order and any gap."]}, "run_times": {"this_property": ["HSE06 single point with band energies, 2 runs (18 atoms, 45 k-points, spin-polarised): 1.8 min (bands at 9 k-points) and 1.8 min (bands at 5 k-points) on 16 vCPUs (AMD EPYC)."]}}